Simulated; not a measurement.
{"formula": "GeS2", "space_group": "I4_1/acd", "property": "point defect", "of": {"defect": "S on Ge's site"}, "method": {"name": "HSE06 supercell at one k-point, with the atoms held where r²SCAN+rVV10 left them after a search in PBEsol, and corrected for its size", "program": "VASP 6.6.1, with our DFT code for the band gap and the permittivities, and pydefect 0.10.1 for the correction", "known_error": "This sort of defect wasn't checked systematically, but donors' levels deeper than 0.1 eV were 0.3 eV from measured ones on average, and anion vacancies' 0.5 eV."}, "notes": ["Charges from +2 to −2 were calculated, in a supercell of 48 atoms whose images lie 11.0 Å apart. There, at one mean-value k-point, away from Γ, VASP relaxed 20 defect structures with PBEsol, and then, with r²SCAN+rVV10, the best at each charge that the defect held. A relaxation stops, often at its first step in the second functional, once it is predicted to gain under 4 meV more in the first or 8 meV in the second, and that gain is counted. One that runs out of steps may have up to 50 meV left. The size correction (after Kumagai and Oba) uses a static permittivity of 6.4 to 6.8 by axis.", "Only the nearest neighbours are listed, so longer bonds may be left out.", "The remaining notes are on the crystal's structure and ground state.", "The gap in r²SCAN+rVV10 is typically 20 to 30% too narrow, by our tests."], "caution": "Some of these results are doubtful; see the notes after them.", "structure": {"origin_choice": 2, "cell": {"a": 11.046, "c": 18.837}, "sites": [["Ge", "32g", 0.0943, 0.1247, 0.3109], ["S", "16d", 0, 0.25, 0.0137], ["S", "16e", 0.2125, 0, 0.25], ["S", "32g", 0.0307, 0.0136, 0.8759]], "relaxed_in": "r²SCAN+rVV10", "starting_structure": "a calculated one from the Materials Project"}, "values": {"host_band_gap_eV": 3.36, "stable_charges": [2, 1, 0, -1, -2], "transition_levels": [{"charges": "+2/+1", "above_valence_band_eV": 0.58, "below_conduction_band_eV": 2.78}, {"charges": "+1/0", "above_valence_band_eV": 1.11, "below_conduction_band_eV": 2.24}, {"charges": "0/-1", "above_valence_band_eV": 2.03, "below_conduction_band_eV": 1.33}, {"charges": "-1/-2", "above_valence_band_eV": 2.43, "below_conduction_band_eV": 0.93}]}, "ground_state": {"method": "r²SCAN+rVV10", "program": "our DFT code", "energy_above_hull_meV_per_atom": 0, "magnetic_order": "none"}, "notes_on_the_results": {"notes": ["VASP then ran HSE06 on five of the defect's structures and on the perfect cell, with the atoms held. Those are the states that were stable in r²SCAN or might become so, and the hybrid hasn't tested any other charge. The valence-band top is the perfect cell's highest level, moved by r²SCAN's step from its k-point to the true top, and the gap of 3.4 eV is HSE06's by our DFT code.", "As the Fermi level rises through the gap, the defect's charge goes from +2 to +1, then 0, then −1, then −2. (+2/+1) lies 0.58 eV above the valence-band top and 2.78 eV below the conduction-band bottom. (+1/0) lies 1.11 eV above the valence-band top and 2.24 eV below the conduction-band bottom. (0/−1) lies 2.03 eV above the valence-band top and 1.33 eV below the conduction-band bottom. (−1/−2) lies 2.43 eV above the valence-band top and 0.93 eV below the conduction-band bottom.", "Counting from the valence-band top, the study from r²SCAN+rVV10's energies, in the same gap, has (+2/+1) at 0.33 eV; (+1/0) at 1.01 eV; (0/−1) at 1.93 eV; (−1/−2) at 2.40 eV.", "At a charge of +2, it has 3 S at 2.03 Å, where Ge had 4 S at 2.22 Å (of which 1 S is now 3.86 Å away), and lies 0.9 Å off the site, and one S atom has moved 1.0 Å away from the defect's site, and two S have formed a bond of 2.08 Å. At a charge of +1, with one unpaired electron and 57% of the atoms' spin on one S, it has 2 S at 2.06 Å, where Ge had 4 S at 2.22 Å (of which 2 S are now 2.64 to 3.09 Å away), and one S atom has moved 1.1 Å away from the defect's site, and two S have formed a bond of 2.11 Å. At a charge of 0, it has 3 S at 2.09 to 2.12 Å, where Ge had 4 S at 2.22 Å (of which 1 S is now 2.77 Å away), and lies 0.3 Å off the site. At a charge of −1, with one unpaired electron and 73% of the atoms' spin on two S, it has 2 S at 2.04 to 2.11 Å, where Ge had 4 S at 2.22 Å (of which 2 S are now 2.58 to 3.51 Å away), and lies 1.2 Å off the site. At a charge of −2, it has 2 S at 2.04 to 2.16 Å, where Ge had 4 S at 2.22 Å (of which 2 S are now 2.75 to 3.52 Å away), and lies 1.1 Å off the site.", "HSE06 often makes so wide a gap too narrow, by a few tenths of an eV or, in the widest, by over 2 eV, so levels may lie further from one edge or both than is given, and one just inside the true gap may be missed.", "Another form of this crystal is 2 meV per atom lower, so this one may be unstable to a distortion that this supercell can't hold."]}, "run_times": {"this_property": ["Our DFT code, r²SCAN single point (48 atoms, 2×2×2 k-mesh): 22 s on 4 vCPUs (AMD EPYC).", "Our DFT code, r²SCAN single point (48 atoms, 32 k-points): 20 s on 16 vCPUs (AMD EPYC).", "Our DFT code, r²SCAN single point with band energies, 4 runs (48 atoms): from 15 s (16 k-points, bands at 4 k-points) to 40 s (2×2×2 k-mesh, bands at 31 k-points) on 16 vCPUs (AMD EPYC), summing to 99 s.", "Our DFT code, HSE06 single point with band energies (48 atoms, 9 k-points, bands at 2 k-points): 3.8 min on 32 vCPUs (AMD EPYC).", "Our DFT code, r²SCAN DFPT Γ-point phonons, permittivity and Born charges with their ground state (48 atoms, 16 k-points, further k-points of its own for the field's response): 4.5 min on 16 vCPUs (AMD EPYC).", "pydefect, finite-size charge corrections, 23 runs: 2 to 4 s each on 4 vCPUs, summing to 62 s.", "Its runs, timed or not, include those on the perfect crystal, and the semilocal search for the defect's structures."]}}